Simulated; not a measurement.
{"title": "Al(CH₃)₂* → AlCH₃* + CH₃*, at two bonded surface atoms (Ga–CH₃ and P–Al(CH₃)₂) on GaP(110)", "sort": "decomposition of an adsorbed fragment", "process": "epitaxy on GaP from the vapour, or its doping, pretreatment or contamination", "equation": "Al(CH₃)₂* → AlCH₃* + CH₃*", "surface": "GaP(110): unreconstructed, and the face of cleavage rather than the usual one of growth. It is clean but for the reacting site. The site is two bonded surface atoms (Ga and P), of which the first bears CH₃ and the second Al(CH₃)₂. In the equation, * marks a group on the surface.", "series": [{"series": "decomposition of an adsorbed fragment, as the reaction changes (crystal: GaP; face: (110); cover of the other sites: none; site: two bonded surface atoms; group's atom: the anion; other atom's group: CH₃)", "what_changes": "the reaction", "here": "Al(CH₃)₂* → AlCH₃* + CH₃*, at two bonded surface atoms (Ga–CH₃ and P–Al(CH₃)₂)"}, {"series": "decomposition of an adsorbed fragment, as the crystal changes (reaction: Al(CH₃)₂* → AlCH₃* + CH₃*; face: (110); cover of the other sites: none; site: two bonded surface atoms; group's atom: the anion; other atom's group: CH₃)", "what_changes": "the crystal", "here": "GaP, at two bonded surface atoms (Ga–CH₃ and P–Al(CH₃)₂)"}], "method": {"slab": "The slab has 5 atomic layers, and was built at the bulk's r²SCAN+rVV10 lattice constants. Its lowest layer is held, as is the underside's ending of H. The top's reconstruction and cover were chosen, and weren't tested against others. For this record DFT relaxed all but the 24 held atoms of the slab's 85 (AlGa₃₀P₃₀C₃H₂₁), in a periodic cell of 11.53 by 10.87 Å at 90° (1.25 nm²) that is 25 Å high. Any DFT that went into making the slab beforehand, as for its lattice constants, was done in our DFT code, another plane-wave PAW code.", "dft": "Plane-wave PAW DFT in VASP 6.6.1, with a cutoff of 500 eV, a 2×2 mesh of k-points shifted from Γ by 0.5 and 0.5 of a step, Gaussian smearing of 0.02 eV and a dipole correction. The PAW datasets are VASP's Al, C_GW_new, Ga_d, H_GW and P_h, whose projectors are applied in real space on slabs. Structures were converged on r²SCAN+rVV10's own forces, to 0.03 eV/Å unless a doubt says otherwise, by our optimiser, in which a learned potential only chooses the next point. Each energy is then a single point from a fresh start, with its total moment held at a whole number. Where a closed shell on a slab had orbitals that polarise easily, or a narrow gap, a start with opposed moments was tried too, and a triplet if that won, if the gap was narrow or, in r²SCAN+rVV10, if one atom had filled and empty levels close together. A molecule with a small gap was tried at other total moments. Other methods began from r²SCAN+rVV10's moments, and on a slab kept an open shell's total. The lowest state is given, and that search can miss a lower one. The values in HSE06-D3(BJ), rev-vdW-DF2 and RPBE are such single points on r²SCAN+rVV10's structures, and not those methods' own minima or saddles. RPBE has no dispersion term, so can put a state that dispersion binds, as it does a large adsorbed molecule, far too high. Short launches in RPBE start each run, seed its spins, and print the charges of r²SCAN+rVV10's orbitals, which they then hold still. Their energies and forces, of which VASP can warn, aren't used.", "search": "Paths were searched with the potential PET-MAD (PET-MAD-S 1.6, learned from r²SCAN without spin), with D3(BJ) added. From 17 choices of reacting atoms it relaxed 99 poses with the bonds half made, tried to climb from 16 of them to saddles, and drove the bonds from 10 other starts, and found 17 paths, repeats included. The choices were of these sorts: the group's CH₃ moves to a surface Ga atom that is bonded to its site, and its Al atom bonds to a surface Ga atom that is bonded to its site; the group's CH₃ moves to a surface Ga atom that is bonded to its site, and its Al atom bonds to a surface Ga atom that is three or more bonds from its site; the group's CH₃ moves to a surface Ga atom that is bonded to its site, and its Al atom bonds to a surface P atom that is two bonds from its site; the group's CH₃ moves to a surface Ga atom that is three or more bonds from its site, and its Al atom bonds to a surface Ga atom that is bonded to its site; the group's CH₃ moves to a surface Ga atom that is three or more bonds from its site, and its Al atom bonds to a surface Ga atom that is three or more bonds from its site; the group's CH₃ moves to a surface Ga atom that is three or more bonds from its site, and its Al atom bonds to a surface P atom that is two bonds from its site; the group's CH₃ moves to a surface P atom that is two bonds from its site, and its Al atom bonds to a surface Ga atom that is bonded to its site; the group's CH₃ moves to a surface P atom that is two bonds from its site, and its Al atom bonds to a surface Ga atom that is three or more bonds from its site. 3 of the lowest paths were then tried in DFT. The record gives one that runs downhill from the gas if there is one, and otherwise the lowest, preferring those without side reactions. Each saddle has a negative curvature in DFT, and was followed down on both sides. A lower path, or another reaction altogether, may exist.", "zero_point_terms": "They are harmonic, from the vibrations of 15 atoms at and around the reacting bonds, with all the others held. Each is for r²SCAN+rVV10's own states, and needn't suit a method whose value is between others. DFT's are from central differences of 0.03 Å, which soften the turning of an X–H, so that a free H₂'s or HF's reads up to about 200i cm⁻¹. "}, "known_errors": ["This sort of step missed our check against measurements. Against a barrier that we estimated from the measured lifetime of SiH₃ on Si(001) and an assumed prefactor, with zero-point terms added and the lowest of our mechanisms, r²SCAN+rVV10 was 0.34 eV too low (36% of its size). On the same structures the error was 0.34 eV (37%) in HSE06-D3(BJ), 0.53 eV (56%) in rev-vdW-DF2, 0.40 eV (43%) in RPBE. These checks, and any counts of repeated searches, are from calculations in our DFT code, another code. On our DFT code's structures for 81 cases, VASP's barriers and energies differed from that code's by a mean 0.016 eV in r²SCAN+rVV10 (1.4% of their mean size), by 0.009 eV or less in HSE06-D3(BJ) and RPBE (under 1%), and by 0.031 eV in rev-vdW-DF2 (3%). In the 38 quickest of 64 cases that were repeated whole, r²SCAN+rVV10's values differed by a median 0.013 eV (1%). But three of those searches ended with another path or site, and had values up to fourfold, or 1.5 eV, apart.", "In 94 random steps of this kind, a second search with two to four times the tries found a path more than 0.1 eV lower, or one with no barrier, in 6, where barriers averaged 1.0 eV. Six slower ones hadn't ended, and neither search can find a mechanism that wasn't among its routes.", "In our DFT code, a finer k-mesh moved barriers and reaction energies by under 0.01 eV on average (under 1%), and by 0.17 eV at most.", "Energies are electronic ones, extrapolated to no smearing, with no zero-point, thermal or entropy terms and no spin–orbit coupling. They hold for this slab and coverage, and the slab's size wasn't varied for this case."], "doubts": ["Some of these results are doubtful; see the notes after them."], "reacting_bonds": {"site_and_mechanism": "the group's CH₃ moves to a surface Ga atom that is bonded to its site, and its Al atom bonds to a surface P atom that is two bonds from its site", "bonds_to_form": ["C82–Ga4", "Al77–P1"], "bonds_to_break": ["Al77–C82"]}, "outcome": "One saddle was found on the path.", "values": [{"quantity": "barrier", "definition": "The energy of the saddle less that of the surface before the step.", "eV": {"r²SCAN+rVV10": 0.39, "HSE06-D3(BJ)": 0.38, "rev-vdW-DF2": 0.39, "RPBE": 0.45}, "agreement": "The slab's 3 methods with dispersion span 0.01 eV, or 3% of r²SCAN+rVV10's value.", "zero_point_term_to_add_eV": {"r²SCAN+rVV10": 0.0}}, {"quantity": "reverse barrier", "definition": "The energy of the saddle less that of the path's end.", "eV": {"r²SCAN+rVV10": 0.18, "HSE06-D3(BJ)": 0.21, "rev-vdW-DF2": 0.18, "RPBE": 0.05}, "agreement": "The slab's 3 methods with dispersion span 0.03 eV, or 17% of r²SCAN+rVV10's value.", "zero_point_term_to_add_eV": {"r²SCAN+rVV10": -0.02}}, {"quantity": "reaction energy", "definition": "The energy of the path's end less that of the surface before the step. It's negative where the step releases energy. The product is the minimum in which this path ends, and may not be the lowest.", "eV": {"r²SCAN+rVV10": 0.21, "HSE06-D3(BJ)": 0.17, "rev-vdW-DF2": 0.21, "RPBE": 0.39}, "agreement": "The slab's 3 methods with dispersion agree on the sign, and span 0.04 eV, or 19% of r²SCAN+rVV10's value. RPBE, without dispersion, has the same sign as r²SCAN+rVV10.", "zero_point_term_to_add_eV": {"r²SCAN+rVV10": 0.02}}], "rate_constants": {"about": "log₁₀ of rates in s⁻¹ over one saddle at one site, by harmonic transition-state theory. Each takes its method's energies, and r²SCAN+rVV10's quantum vibrations of the atoms that the zero-point terms cover, with those under 50 cm⁻¹ raised to that. The spread is that of the methods with dispersion. It isn't the whole error, since tunnelling, other paths, anharmonic motion and the other atoms' entropy are left out. None is given where a barrier is too low for the theory, or from a molecule that the method binds by under 3kT. They haven't been checked against measurements, and aren't rates of growth or etching.", "tables": [{"of": "From the surface before the step over the saddle.", "rates": [{"celsius": 400, "log10_per_second": {"r²SCAN+rVV10": 9.5, "HSE06-D3(BJ)": 9.6, "rev-vdW-DF2": 9.5, "RPBE": 9.1}, "spread_in_decades": 0.1}, {"celsius": 550, "log10_per_second": {"r²SCAN+rVV10": 10.1, "HSE06-D3(BJ)": 10.1, "rev-vdW-DF2": 10.1, "RPBE": 9.7}, "spread_in_decades": 0.0}, {"celsius": 700, "log10_per_second": {"r²SCAN+rVV10": 10.4, "HSE06-D3(BJ)": 10.5, "rev-vdW-DF2": 10.4, "RPBE": 10.2}, "spread_in_decades": 0.1}]}, {"of": "Backwards from the path's end over the saddle.", "rates": [{"celsius": 400, "log10_per_second": {"r²SCAN+rVV10": 11.5, "HSE06-D3(BJ)": 11.2, "rev-vdW-DF2": 11.5, "RPBE": null}, "spread_in_decades": 0.3}, {"celsius": 550, "log10_per_second": {"r²SCAN+rVV10": 11.7, "HSE06-D3(BJ)": 11.5, "rev-vdW-DF2": 11.7, "RPBE": null}, "spread_in_decades": 0.2}, {"celsius": 700, "log10_per_second": {"r²SCAN+rVV10": 11.9, "HSE06-D3(BJ)": 11.7, "rev-vdW-DF2": 11.9, "RPBE": null}, "spread_in_decades": 0.2}]}]}, "notes": ["A separate search over sites and conformers found no product of this equation alone that lies more than 0.05 eV below this path's.", "HSE06-D3(BJ)'s exact exchange is on VASP's coarser grid (PRECFOCK = Fast). "], "states": {"about": "All of these are r²SCAN+rVV10's, unless a key names another method. An atom's number is its place in the cell, and a bonded neighbour is any atom within about 1.3 times the sum of the covalent radii, which at a saddle can be a mere contact. Energies count from the surface before the step, with any arriving gas far away. An imaginary wavenumber is from DFT's curvature along a direction that the optimiser's model gave, so its size is roughly a lower limit. A slab's gap and edges are those of the whole thin slab at its k-points, surface states and underside included, so they aren't the material's own. Those points omit Γ, so they can overstate even the slab's gap, and serve only to compare states. The dipole is the whole cell's, and is positive where its positive end is on top. Bader's charges are from VASP's smooth valence density, in basins that critic2 found, and in tests lay up to 0.23 e from those of our DFT code (about 6% of Si's, and 10% of H's). ", "in_order": [{"state": "the surface before the step", "is": "a minimum", "energy_eV": 0.0, "lengths_Å": {"C82–Ga4": 3.79, "Al77–P1": 2.57, "Al77–C82": 1.95}, "bonded_neighbours_Å": {"P1": "Ga4 2.31, Ga6 2.37, Ga13 2.40, Al77 2.57", "Ga4": "P16 2.24, P2 2.30, P1 2.31", "Al77": "C82 1.95, C78 1.96, P2 2.47, P1 2.57", "C82": "H84 1.10, H85 1.10, H83 1.10, Al77 1.95"}, "bader_charges_e": {"P1": -1.07, "Ga4": 0.79, "Al77": 2.21, "C82": -0.69}, "gap_eV": {"r²SCAN+rVV10": 1.92, "HSE06-D3(BJ)": 2.39}, "band_edges_from_the_vacuum_eV": {"r²SCAN+rVV10": {"highest_filled": -5.54, "lowest_empty": -3.63}, "HSE06-D3(BJ)": {"highest_filled": -5.82, "lowest_empty": -3.42}}, "dipole_e_Å": -0.08}, {"state": "the path's start", "is": "a minimum", "energy_eV": 0.0, "lengths_Å": {"C82–Ga4": 3.79, "Al77–P1": 2.57, "Al77–C82": 1.95}}, {"state": "the saddle", "is": "a saddle", "energy_eV": 0.39, "lengths_Å": {"C82–Ga4": 2.02, "Al77–P1": 2.38, "Al77–C82": 2.71}, "angles_deg": {"Al77–C82–Ga4": 65, "C82–Al77–P1": 82}, "bonded_neighbours_Å": {"P1": "Ga13 2.35, Ga6 2.37, Ga4 2.42, Al77 2.38", "Ga4": "C82 2.02, P16 2.26, P2 2.41, P1 2.42, Al77 2.60", "Al77": "C78 1.93, P2 2.35, P1 2.38, Ga4 2.60", "C82": "H85 1.09, H84 1.09, H83 1.11, Ga4 2.02"}, "bader_charges_e": {"P1": -1.24, "Ga4": 0.89, "Al77": 2.15, "C82": -0.36}, "gap_eV": {"r²SCAN+rVV10": 1.91, "HSE06-D3(BJ)": 2.39}, "dipole_e_Å": 0.13}, {"state": "the path's end", "is": "a minimum", "energy_eV": 0.21, "lengths_Å": {"C82–Ga4": 1.97, "Al77–P1": 2.39, "Al77–C82": 4.03}, "bonded_neighbours_Å": {"P1": "Ga13 2.36, Ga6 2.36, Ga4 2.41, Al77 2.39", "Ga4": "C82 1.97, P16 2.32, P2 2.40, P1 2.41", "Al77": "C78 1.95, P2 2.35, P1 2.39, P22 2.79", "C82": "H84 1.09, H85 1.09, H83 1.09, Ga4 1.97"}, "bader_charges_e": {"P1": -1.25, "Ga4": 0.98, "Al77": 2.13, "C82": -0.36}, "gap_eV": {"r²SCAN+rVV10": 1.98, "HSE06-D3(BJ)": 2.46}, "dipole_e_Å": -0.06, "other_bonds_since_the_reactants": "P22–Al77 formed"}]}, "structures": {"about": "Positions in Å of the reacting groups and the atoms that hold them, with the vacuum along +z. The slab is periodic in its plane, so two bonded atoms may be printed a cell apart. The minima and saddles are r²SCAN+rVV10's.", "the path's start": "P1 0.11 1.26 15.04; P2 3.76 1.25 15.04; Ga4 1.94 2.47 14.36; Ga6 -2.00 2.27 14.65; Ga13 0.03 -0.09 13.05; P16 1.94 4.16 12.88; P22 1.92 -1.46 13.03; Al77 2.00 0.56 16.63; C78 1.89 -1.38 16.90; C82 1.96 1.86 18.09; H83 2.81 1.70 18.76; H84 2.01 2.90 17.75; H85 1.05 1.75 18.69", "the saddle": "P1 0.12 1.26 14.92; P2 3.76 1.26 14.97; Ga4 1.95 2.84 14.78; Ga6 -2.02 2.25 14.67; Ga13 0.03 -0.10 13.00; P16 1.94 4.14 12.93; P22 1.93 -1.45 13.00; Al77 1.94 0.79 16.39; C78 1.85 -0.02 18.14; C82 1.87 3.48 16.70; H83 1.97 2.76 17.53; H84 2.70 4.18 16.84; H85 0.92 4.00 16.85", "the path's end": "P1 0.12 1.26 14.94; P2 3.74 1.23 14.98; Ga4 1.94 2.83 14.95; Ga6 -2.04 2.19 14.67; Ga13 0.00 -0.03 12.96; P16 1.94 4.07 13.00; P22 1.93 -1.39 13.08; Al77 1.93 -0.16 15.57; C78 1.87 -1.44 17.04; C82 1.84 3.71 16.71; H83 2.14 3.00 17.49; H84 2.51 4.57 16.76; H85 0.82 4.04 16.91"}, "notes_on_the_results": {"doubts": ["As relaxed, the surface differs from the surface as it was built and described: it has gained 1 P–Al bond.", "This or another case's search met a form of the surface 0.17 eV below the one that it began from, and energies count from the lower. A state that doesn't share that form may be too high by about as much."]}, "run_times": ["relaxations with the learned potential PET-MAD and D3(BJ) (85 atoms): 72 s on 8 vCPUs (AMD EPYC).", "search for the step's paths with the learned potential PET-MAD and D3(BJ) (85 atoms): 1,458 s on 16 vCPUs (Intel Xeon).", "r²SCAN+rVV10 relaxation in VASP, with the learned potential PET-MAD choosing the steps, 3 runs (85 atoms): 487 to 1,556 s each on 32 vCPUs (AMD EPYC).", "r²SCAN+rVV10 single point in VASP, after a rough start in RPBE, 6 runs (85 atoms): 381 to 995 s each on 32 vCPUs (AMD EPYC, Intel Xeon).", "r²SCAN+rVV10 search for saddles and their ends in VASP, with the learned potential PET-MAD choosing the steps (85 atoms): 14,750 s on 32 vCPUs (AMD EPYC).", "rev-vdW-DF2 single point in VASP, after a rough start in RPBE, 3 runs (85 atoms): 255 to 362 s each on 32 vCPUs (Intel Xeon).", "RPBE single point in VASP, after a rough start in RPBE, 3 runs (85 atoms): 198 to 350 s each on 32 vCPUs (AMD EPYC, Intel Xeon).", "HSE06-D3(BJ) single point in VASP, after a rough start in RPBE, 3 runs (85 atoms): 2,138 to 4,100 s each on 32 vCPUs (AMD EPYC).", "r²SCAN+rVV10 force constants by finite differences in VASP, 3 runs (85 atoms): 10,486 to 18,039 s each on 32 vCPUs (AMD EPYC, Intel Xeon).", "search for the lowest product with the learned potential PET-MAD and D3(BJ) (85 atoms): 384 s on 16 vCPUs (AMD EPYC)."]}